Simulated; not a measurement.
{"formula": "C11H16Cl2N2OPdS", "space_group": "P-1", "property": "electric field gradients and quadrupole couplings", "method": {"name": "r²SCAN+rVV10", "program": "dft", "known_error": "In our tests on 74 crystals, 83 quadrupole couplings of various elements lay typically 10% from the measured ones, and within 25% four times in five, though small ones can be far off."}, "notes": ["The gradients are for atoms at rest. Vzz is the tensor's principal value of largest size. A coupling is the size of eQVzz/h, for the isotope's tabulated quadrupole moment Q (Stone, IAEA, INDC(NDS)-0833, 2021). A site's number counts its element's sites in the structure's order.", "Our tests had no ²H, and no ¹⁴N in a molecule. Where water or a CH₃, NH₃ or NH₄ group turns, a measured coupling is an average, and can be far smaller.", "The remaining notes are on the crystal's structure and ground state.", "In a crystal of molecules, the gap in r²SCAN+rVV10 was typically 35 to 45% narrower than by G₀W₀ in our tests."], "caution": "Some of these results are doubtful; see the notes after them.", "values": {"sites": {"N1": {"Vzz_1e21_V_per_m2": -9.7, "asymmetry": 0.18, "isotope": "14N", "quadrupole_coupling_size_MHz": 4.79, "highest_NQR_line_MHz": 3.81}, "N2": {"Vzz_1e21_V_per_m2": -4.22, "asymmetry": 0.23, "isotope": "14N", "quadrupole_coupling_size_MHz": 2.09, "highest_NQR_line_MHz": 1.68}, "H1": {"Vzz_1e21_V_per_m2": 2.72, "asymmetry": 0.06, "isotope": "2H", "quadrupole_coupling_size_MHz": 0.188, "highest_NQR_line_MHz": 0.144}, "H2": {"Vzz_1e21_V_per_m2": 2.8, "asymmetry": 0.05, "isotope": "2H", "quadrupole_coupling_size_MHz": 0.193, "highest_NQR_line_MHz": 0.147}, "H3": {"Vzz_1e21_V_per_m2": 2.63, "asymmetry": 0.06, "isotope": "2H", "quadrupole_coupling_size_MHz": 0.182, "highest_NQR_line_MHz": 0.139}, "H4": {"Vzz_1e21_V_per_m2": 2.64, "asymmetry": 0.07, "isotope": "2H", "quadrupole_coupling_size_MHz": 0.182, "highest_NQR_line_MHz": 0.14}, "H5": {"Vzz_1e21_V_per_m2": 2.67, "asymmetry": 0.05, "isotope": "2H", "quadrupole_coupling_size_MHz": 0.185, "highest_NQR_line_MHz": 0.141}, "H6": {"Vzz_1e21_V_per_m2": 2.6, "asymmetry": 0.06, "isotope": "2H", "quadrupole_coupling_size_MHz": 0.179, "highest_NQR_line_MHz": 0.137}, "H7": {"Vzz_1e21_V_per_m2": 2.73, "asymmetry": 0.06, "isotope": "2H", "quadrupole_coupling_size_MHz": 0.189, "highest_NQR_line_MHz": 0.144}, "H8": {"Vzz_1e21_V_per_m2": 2.62, "asymmetry": 0.04, "isotope": "2H", "quadrupole_coupling_size_MHz": 0.181, "highest_NQR_line_MHz": 0.138}, "H9": {"Vzz_1e21_V_per_m2": 2.84, "asymmetry": 0.07, "isotope": "2H", "quadrupole_coupling_size_MHz": 0.197, "highest_NQR_line_MHz": 0.151}, "H10": {"Vzz_1e21_V_per_m2": 2.62, "asymmetry": 0.08, "isotope": "2H", "quadrupole_coupling_size_MHz": 0.181, "highest_NQR_line_MHz": 0.139}, "H11": {"Vzz_1e21_V_per_m2": 2.53, "asymmetry": 0.07, "isotope": "2H", "quadrupole_coupling_size_MHz": 0.175, "highest_NQR_line_MHz": 0.134}, "H12": {"Vzz_1e21_V_per_m2": 2.83, "asymmetry": 0.06, "isotope": "2H", "quadrupole_coupling_size_MHz": 0.196, "highest_NQR_line_MHz": 0.15}, "H13": {"Vzz_1e21_V_per_m2": 2.69, "asymmetry": 0.1, "isotope": "2H", "quadrupole_coupling_size_MHz": 0.186, "highest_NQR_line_MHz": 0.144}, "H14": {"Vzz_1e21_V_per_m2": 2.62, "asymmetry": 0.06, "isotope": "2H", "quadrupole_coupling_size_MHz": 0.181, "highest_NQR_line_MHz": 0.138}, "H15": {"Vzz_1e21_V_per_m2": 2.66, "asymmetry": 0.07, "isotope": "2H", "quadrupole_coupling_size_MHz": 0.183, "highest_NQR_line_MHz": 0.141}, "H16": {"Vzz_1e21_V_per_m2": 2.75, "asymmetry": 0.06, "isotope": "2H", "quadrupole_coupling_size_MHz": 0.19, "highest_NQR_line_MHz": 0.145}, "Pd": {"Vzz_1e21_V_per_m2": null}, "C1": {"Vzz_1e21_V_per_m2": 3.28, "asymmetry": 0.78}, "C2": {"Vzz_1e21_V_per_m2": -2.21, "asymmetry": 0.3}, "C3": {"Vzz_1e21_V_per_m2": 3.16, "asymmetry": 0.04}, "C4": {"Vzz_1e21_V_per_m2": 2.57, "asymmetry": 0.24}, "C5": {"Vzz_1e21_V_per_m2": 3.3, "asymmetry": 0.32}, "C6": {"Vzz_1e21_V_per_m2": 3.47, "asymmetry": 0.34}, "C7": {"Vzz_1e21_V_per_m2": 3.69, "asymmetry": 0.08}, "C8": {"Vzz_1e21_V_per_m2": 3.06, "asymmetry": 0.38}, "C9": {"Vzz_1e21_V_per_m2": 3.27, "asymmetry": 0.27}, "C10": {"Vzz_1e21_V_per_m2": 3.76, "asymmetry": 0.32}, "C11": {"Vzz_1e21_V_per_m2": 3.7, "asymmetry": 0.24}, "O": {"Vzz_1e21_V_per_m2": -18.9, "asymmetry": 0.83, "isotope": "17O", "quadrupole_coupling_size_MHz": 11.7, "highest_NQR_line_MHz": 3.18}, "S": {"Vzz_1e21_V_per_m2": -15.9, "asymmetry": 0.78, "isotope": "33S", "quadrupole_coupling_size_MHz": 26.7, "highest_NQR_line_MHz": 14.6}, "Cl1": {"Vzz_1e21_V_per_m2": 17.2, "asymmetry": 0.19, "Vzz_axis": "towards a neighbouring Pd", "isotope": "35Cl", "quadrupole_coupling_size_MHz": 34.1, "highest_NQR_line_MHz": 17.1}, "Cl2": {"Vzz_1e21_V_per_m2": 18.5, "asymmetry": 0.14, "Vzz_axis": "towards a neighbouring Pd", "isotope": "35Cl", "quadrupole_coupling_size_MHz": 36.6, "highest_NQR_line_MHz": 18.3}}}, "structure": {"cell": {"a": 8.222, "b": 9.41, "c": 10.387, "alpha": 110.44, "beta": 111.89, "gamma": 97.25}, "sites": [["N", "2i", 0.0754, 0.1857, 0.1363], ["N", "2i", 0.2617, 0.3743, 0.617], ["H", "2i", 0.1238, 0.2681, -0.0094], ["H", "2i", 0.2037, 0.7725, 0.1718], ["H", "2i", 0.2142, 0.5776, 0.7447], ["H", "2i", 0.2297, 0.5767, 0.5785], ["H", "2i", 0.2843, 0.3572, 0.8177], ["H", "2i", 0.273, 0.3809, 0.4218], ["H", "2i", 0.3066, 0.1179, 0.3108], ["H", "2i", 0.3273, 0.0841, 0.4733], ["H", "2i", 0.3322, 0.9449, 0.8757], ["H", "2i", 0.3541, 0.2126, 0.7057], ["H", "2i", 0.3577, 0.5781, 0.2117], ["H", "2i", 0.4401, 0.8805, 0.1038], ["H", "2i", 0.3837, 0.5806, 0.0503], ["H", "2i", 0.4799, 0.3696, 0.5517], ["H", "2i", 0.4275, 0.3754, 0.2858], ["H", "2i", 0.5012, 0.7701, 0.8224], ["Pd", "2i", 0.0177, 0.7538, 0.4835], ["C", "2i", 0.0175, 0.2201, 0.0151], ["C", "2i", 0.0503, 0.8716, 0.83], ["C", "2i", 0.166, 0.8026, 0.075], ["C", "2i", 0.2379, 0.899, 0.9117], ["C", "2i", 0.2711, 0.1482, 0.4061], ["C", "2i", 0.2891, 0.5492, 0.6767], ["C", "2i", 0.2956, 0.8622, 0.0365], ["C", "2i", 0.3299, 0.3252, 0.4978], ["C", "2i", 0.36, 0.3378, 0.7496], ["C", "2i", 0.4426, 0.5565, 0.1507], ["C", "2i", 0.4898, 0.644, 0.777], ["O", "2i", 0.4354, 0.3933, 0.0957], ["S", "2i", 0.0248, 0.0706, 0.3263], ["Cl", "2i", 0.0638, 0.5841, 0.2827], ["Cl", "2i", 0.3238, 0.8995, 0.6011]], "relaxed_in": "r²SCAN+rVV10", "starting_structure": "a measured one from the Crystallography Open Database"}, "ground_state": {"method": "r²SCAN+rVV10", "program": "dft", "energy_above_hull_meV_per_atom": 242, "magnetic_order": "none"}, "notes_on_the_results": {"notes": ["In 10²¹ V/m², Vzz comes out as −10.2 (asymmetry 0.45) at Pd. That isn't given as a value, since it's what is left of large parts that cancel, on which our codes have disagreed.", "By Löwdin's projections, Cl1's p orbital along the axis of Vzz holds 1.66 electrons, and the two across it 1.95 each on average; Cl2's p orbital along the axis of Vzz holds 1.64 electrons, and the two across it 1.95 each on average. These counts move charge from anions to cations, so they compare only between sites with like neighbours, and to about 0.03 electron. In our tests such counts followed large changes of a gradient, but not always those of about 10%.", "Where the asymmetry is near 1, Vzz's sign and axis say little.", "The remaining notes are on the crystal's structure and ground state.", "Its volume ends 6% smaller than in the measured structure from which it began. The calculation leaves out thermal and zero-point expansion."]}, "run_times": {"this_property": ["r²SCAN+rVV10 single point with electric field gradients (68 atoms, 80 k-points): 39 s on 16 vCPUs (Intel Xeon).", "r²SCAN+rVV10 single point (68 atoms, 80 k-points): 47 s on 16 vCPUs (AMD EPYC).", "Together these used 23 vCPU-minutes."]}}